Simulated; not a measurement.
{"formula": "Co2NiPt", "space_group": "I-4m2", "property": "Bader charges", "method": {"name": "r²SCAN, with Bader's analysis of the density", "program": "our DFT code", "known_error": "In our tests on over 100 crystals, our DFT code's and VASP's mean charges of an element differed by 0.01 e in the median, and by about 0.3 e at most, in perchlorates, where our DFT code's match a calculation with all the electrons."}, "notes": ["A Bader charge is not an oxidation state: in a salt it's usually smaller, and in an alloy it also counts how the atoms share the space.", "Our own script averages the atoms' charges, and gives any maximum of the density on a bond between two like atoms of a non-metal or metalloid to those atoms.", "Electrons between the atoms, as in an electride, count as an atom's unless the density has a maximum there.", "The values leave out spin–orbit coupling.", "The remaining notes are on the crystal's structure and ground state.", "r²SCAN puts the magnetic metals Cr, Fe and Co too low in energy beside many of their compounds, so one that has been made can seem unstable, most of all where that element is among its competing phases.", "r²SCAN can give a metal moments that are too large, or that the real one lacks, and can choose the wrong order."], "structure": {"cell": {"a": 3.701, "c": 7.028}, "sites": [["Co", "2a", 0, 0, 0], ["Co", "2c", 0, 0.5, 0.25], ["Ni", "2b", 0, 0, 0.5], ["Pt", "2d", 0, 0.5, 0.75]], "relaxed_in": "r²SCAN", "starting_structure": "a calculated one from the Alexandria database"}, "values": {"mean_charges_e": {"Co": 0.37, "Ni": 0.11, "Pt": -0.85}, "mean_basin_volumes_Å3": {"Co": 10.3, "Ni": 10.5, "Pt": 17.1}}, "ground_state": {"method": "r²SCAN", "program": "our DFT code", "energy_above_hull_meV_per_atom": 31, "magnetic_order": "ferromagnetic"}, "notes_on_the_results": {"notes": ["The remaining notes are on the crystal's structure and ground state.", "The crystal lies 31 meV per atom above another structure of this formula, one from our own calculations in space group Cmcm."]}, "run_times": {"this_property": ["Our DFT code, r²SCAN single point with Bader charges (4 atoms, 4,500 k-points, spin-polarised): 72 s on 4 vCPUs (AMD EPYC)."]}}